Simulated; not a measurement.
{"formula": "SrRuOsP2", "space_group": "I-4m2", "property": "plasma frequency and Fermi velocity", "method": {"name": "r²SCAN", "program": "The DFT code and BoltzTraP2 26.3.1", "known_error": "In our tests on 28 metals, its plasma frequencies missed the measured ones by 13% in the median and were mostly too high, most of all in the magnets Fe and FeSn, at 1.7 and 2.6 times the measured."}, "notes": ["BoltzTraP2 interpolated the bands from 187 irreducible k-points. The sums over the Fermi surface are at 300 K, without spin–orbit coupling. The plasma frequency is Drude's, unscreened. All electrons are taken to have one mean free path λ, which isn't calculated. Correlations that make electrons heavier are left out."], "values": {"plasma_frequency_eV": 3.73, "rms_fermi_velocity_1e5_m_per_s": 5.51, "resistivity_times_mean_free_path_1e-16_ohm_m2": 20.4, "lowest_plasma_frequency_eV": 3.3, "highest_plasma_frequency_eV": 3.93, "resistivity_times_mean_free_path_along_best_axis_1e-16_ohm_m2": 18.9, "resistivity_times_mean_free_path_along_worst_axis_1e-16_ohm_m2": 24.0}, "structure": {"cell": {"a": 4.045, "c": 11.337}, "sites": [["Sr", "2a", 0, 0, 0], ["Ru", "2c", 0, 0.5, 0.25], ["Os", "2d", 0, 0.5, 0.75], ["P", "4e", 0, 0, 0.35]], "relaxed_in": "r²SCAN", "starting_structure": "a calculated one from the Alexandria database"}, "ground_state": {"method": "r²SCAN", "program": "dft", "energy_above_hull_meV_per_atom": 0, "magnetic_order": "none"}, "notes_on_the_results": {"notes": ["The plasma frequency is 3.93 eV in the ab plane and 3.30 along c, with a root mean square of 3.73. On their own k-mesh, these sums have 0.33 states per eV and atom at the Fermi level.", "The resistivity times λ is 18.9 × 10⁻¹⁶ Ω m² in the ab plane and 24.0 along c, with a harmonic mean of 20.4."]}, "run_times": {"this_property": ["r²SCAN single point with band energies, 3 runs (5 atoms, 512 k-points): from 11 s (bands at 87 k-points) to 38 s (bands at 320 k-points) on 4 vCPUs (Intel Xeon), summing to 75 s.", "BoltzTraP2, band interpolation and Boltzmann transport, 2 runs (5 atoms, 6 bands): 6 s (87 irreducible k-points) and 8 s (187 irreducible k-points) on 4 vCPUs (AMD EPYC).", "Together these used 5.9 vCPU-minutes."]}}